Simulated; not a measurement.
{"material": "amorphous SiO₂/largely crystalline HfO₂ with an oxide layer of 75% Tc and 25% B", "family": "dipole layers between amorphous silica and largely crystalline hafnia", "design": {"dopant": "B", "codopant": "Tc", "share": 75}, "added_cations_1e14_per_cm2": {"B": 1.81, "Tc": 5.44}, "method": "Learned potentials made this structure. NEP89 quenched the two films, and PET-MAD relaxed them, and then, with every mass set to 25 u, melted the middle of the stack at 5000 K, held it at 3200 K for 4.5 ps, cooled it to 1400 K in 9 ps and then to 100 K, and relaxed it. r²SCAN at 500 eV (PAW, Γ point, dipole correction) then relaxed it for up to 12 steps, towards 0.12 eV/Å. Atoms tagged 0 stayed where the potentials put them, and those tagged 2 moved as one body. The undoped stacks' and crystalline oxides' values were calculated beforehand in the DFT code, with the same PAW files. A threshold shift is the vacuum step of a blank, which is the same stack with a layer of HfO₂, less this stack's. In trials with Tc alone, no chain of bonds joined the silica to the hafnia in 8 of 11 cells. The shift of such a cell is that of two separate faces with the oxide between them, and not of a bonded gate stack.", "check_against_measurements": "This method missed its check: for six elements, differences between mean shifts were 0.32 V off, where 0.25 was allowed and predicting no change gives 0.44. That supports a large change's direction, and not its size. The other quantities are unchecked. No measured shift was compared for B. No measured shift was compared for Tc.", "limits": "There is no silicon channel, gate metal or fixed charge, and the layer was put at the interface by hand. The potentials have no explicit long-range electrostatics. PET-MAD's energies favour large dipoles more than r²SCAN's do, so it probably exaggerates differences between layers. The slab's free faces can set its gap. The melt's height is fixed by an assumed volume for each oxide, which the added thickness mostly repeats.", "note": "This is one small glass. Its step scatters from glass to glass by 0.6 to 1.2 V, depending on the layer, so only the mean of many is a prediction. A state's shares are as the DFT code divides it among the atoms, and another division would give other shares.", "zero_of_the_shifts": "The blank only adds HfO₂ to HfO₂, which should shift nothing, yet its vacuum step lies 0.26 ± 0.05 V from that of the stack with no layer, for an unknown cause. So the zero of these shifts is unsure by about that much, and those from the blank were mostly more negative than the measured ones.", "left_out_of_the_mean_because": "the gap was under 0.2 eV", "r2SCAN": {"vacuum_step_hafnia_less_silica_eV": -2.928, "slab_gap_eV": 0.016, "highest_filled_state_shares": {"O": 0.92, "Si": 0.04, "Hf": 0.0, "B": 0.0, "Tc": 0.04}, "lowest_empty_state_shares": {"O": 0.49, "Si": 0.0, "Hf": 0.02, "B": 0.0, "Tc": 0.48}, "threshold_shift_V": 1.428, "largest_force_left_eV_per_angstrom": 0.802, "dopants": {"B": {"effective_coordination_number": 2.97, "oxygen_bond_angstrom": 1.364, "share_of_its_oxygens_on_Si": 0.0, "share_of_its_oxygens_on_Hf": 1.0}, "Tc": {"effective_coordination_number": 4.1, "oxygen_bond_angstrom": 1.736, "share_of_its_oxygens_on_Si": 0.04, "share_of_its_oxygens_on_Hf": 0.44}}, "Si_O_Si_bridges": 47, "oxygens_on_one_Si": 3, "O_O_bonds": 0}, "structure_from_the_learned_potentials": {"cell_angstrom": [10.5, 10.5, 31.0], "elements": "O Si O O O O Si O O O Si O O O Si O O Si O Si O Si O O O Si O Si Si O Si Si O O O O Si O O O O O Si O O O O O Si Si Si Si O O O O O O O O Si O O Si Si Si O O Si O Si O O Hf O Hf Hf Hf Hf O Hf O Hf Hf O O Hf O Hf O Hf O Hf O O Hf O O O Hf O Hf O O O O O O O O O O Hf O O O O O O O O O O O Hf Hf Hf O Hf O O Hf O O O O Hf O Hf O Hf O O O O B O Tc Tc O Tc O O O O O O O B O Tc O O O O O O O Tc Tc O O O O O O", "tags": "01010000100110100100010101110100001000111101111011010101101111101001001111221122122112121211222211111221222112212122211112221221111212111222212111111111111111111111111111111111", "positions_angstrom": [[2.121, 7.28, 5.04], [6.205, 9.319, 9.685], [10.264, 1.556, 7.774], [4.728, 2.679, 13.643], [2.691, 8.242, 7.529], [8.355, 8.876, 6.594], [4.831, 10.38, 5.923], [0.05, 10.174, 5.814], [6.422, 0.454, 9.474], [6.27, 8.581, 8.162], [0.687, 0.964, 6.551], [2.314, 8.998, 11.337], [1.541, 2.42, 9.564], [10.127, 7.461, 5.411], [1.285, 7.761, 11.19], [0.096, 8.623, 7.826], [5.405, 4.219, 6.189], [5.3, 4.74, 9.824], [1.073, 3.748, 7.379], [0.381, 2.865, 8.534], [3.674, 9.359, 5.345], [9.229, 3.178, 10.777], [3.021, 3.514, 5.516], [8.033, 6.773, 12.29], [0.8, 4.905, 5.056], [5.025, 4.256, 13.779], [6.469, 4.762, 13.245], [5.32, 1.257, 13.031], [0.868, 6.426, 5.623], [5.713, 3.155, 9.72], [1.425, 3.586, 5.804], [3.498, 0.993, 8.146], [4.831, 1.484, 5.449], [4.603, 10.494, 7.516], [6.268, 1.748, 11.825], [6.742, 6.724, 6.432], [9.913, 8.779, 6.364], [4.023, 2.496, 7.748], [3.454, 0.613, 9.683], [2.064, 3.718, 11.789], [8.141, 2.174, 10.171], [6.439, 5.468, 10.709], [6.857, 8.356, 6.676], [3.857, 5.048, 10.505], [1.887, 6.412, 11.937], [9.869, 3.789, 9.395], [7.552, 8.741, 10.538], [1.055, 6.288, 7.242], [2.866, 5.111, 11.807], [7.381, 5.339, 12.006], [1.317, 7.613, 8.132], [8.535, 8.247, 11.78], [0.813, 2.128, 5.401], [10.184, 8.111, 11.487], [2.126, 0.716, 7.293], [4.299, 0.172, 12.454], [2.178, 0.974, 11.673], [6.137, 9.443, 5.68], [8.586, 4.294, 11.737], [1.36, 7.25, 9.656], [3.394, 10.255, 11.117], [10.377, 2.356, 11.572], [3.833, 5.131, 13.137], [5.452, 5.758, 6.803], [6.575, 1.854, 10.254], [3.242, 7.932, 6.011], [4.287, 6.706, 6.196], [4.794, 9.175, 10.475], [4.372, 2.923, 6.205], [5.309, 5.519, 8.409], [1.483, 2.309, 11.201], [8.309, 9.214, 13.063], [9.681, 9.618, 20.373], [7.951, 6.852, 19.354], [2.61, 3.322, 23.939], [4.36, 4.736, 24.425], [4.335, 5.756, 20.499], [9.43, 3.174, 21.764], [4.36, 9.984, 24.439], [6.115, 5.848, 24.145], [6.088, 8.236, 21.778], [9.609, 3.319, 23.943], [0.86, 4.734, 24.425], [2.639, 8.359, 21.84], [9.553, 6.84, 17.326], [2.61, 0.596, 24.143], [9.649, 8.242, 21.817], [4.359, 8.61, 25.911], [0.765, 0.404, 20.604], [7.856, 3.361, 25.898], [7.89, 10.242, 14.686], [7.773, 3.226, 20.192], [9.611, 2.068, 25.527], [2.609, 8.57, 23.955], [4.357, 3.364, 25.896], [0.861, 9.982, 24.439], [4.111, 1.716, 22.134], [7.57, 0.146, 18.71], [7.968, 1.88, 22.305], [1.011, 5.785, 20.653], [0.918, 7.178, 22.145], [7.862, 4.734, 24.429], [0.86, 6.168, 25.956], [4.352, 5.557, 18.251], [4.361, 0.925, 25.956], [6.107, 3.324, 23.941], [6.108, 8.572, 23.956], [0.816, 4.489, 22.269], [7.889, 4.468, 22.34], [0.861, 0.924, 25.957], [0.863, 3.363, 25.896], [9.617, 1.613, 20.368], [2.611, 7.315, 25.535], [4.422, 4.429, 22.247], [7.866, 6.168, 25.959], [9.61, 0.591, 24.148], [6.112, 0.597, 24.145], [2.689, 9.991, 20.461], [9.117, 2.548, 17.809], [5.805, 2.35, 17.763], [0.893, 9.694, 22.297], [9.612, 5.846, 24.141], [9.608, 8.568, 23.954], [4.36, 6.169, 25.954], [6.31, 3.133, 21.85], [7.859, 9.982, 24.441], [6.111, 2.072, 25.526], [9.891, 6.851, 20.117], [2.645, 3.164, 21.864], [4.858, 7.309, 16.219], [5.732, 4.204, 20.098], [2.611, 2.073, 25.525], [4.337, 9.671, 22.361], [2.609, 5.848, 24.14], [0.557, 7.06, 14.962], [1.075, 1.933, 21.847], [7.937, 0.53, 20.605], [7.861, 0.923, 25.96], [9.612, 7.314, 25.535], [0.861, 8.61, 25.911], [6.112, 7.317, 25.536], [4.342, 7.148, 22.075], [7.856, 8.608, 25.912], [7.892, 7.288, 21.49], [3.954, 0.421, 17.192], [7.414, 9.649, 17.794], [1.325, 8.461, 17.217], [4.405, 0.414, 20.813], [4.198, 5.812, 16.541], [5.563, 9.613, 20.302], [0.008, 7.888, 16.317], [1.23, 1.704, 18.959], [0.643, 1.432, 16.565], [7.491, 5.064, 18.667], [7.523, 8.352, 18.26], [1.248, 0.164, 14.215], [0.804, 4.069, 17.408], [9.584, 9.262, 15.738], [7.019, 4.153, 19.536], [7.748, 9.677, 22.201], [0.092, 2.98, 18.453], [6.222, 0.607, 14.186], [9.132, 1.329, 14.551], [3.276, 3.108, 17.061], [7.168, 9.88, 16.489], [5.94, 6.947, 20.112], [1.011, 2.894, 14.284], [10.333, 4.082, 19.898], [0.401, 1.448, 14.872], [4.182, 1.934, 17.871], [2.623, 4.446, 20.322], [2.61, 7.003, 20.238], [5.021, 4.628, 15.421], [6.059, 1.396, 20.763], [3.713, 1.822, 19.657], [2.582, 5.904, 16.17]]}, "structure_after_r2SCAN": {"cell_angstrom": [10.5, 10.5, 31.0], "elements": "O Si O O O O Si O O O Si O O O Si O O Si O Si O Si O O O Si O Si Si O Si Si O O O O Si O O O O O Si O O O O O Si Si Si Si O O O O O O O O Si O O Si Si Si O O Si O Si O O Hf O Hf Hf Hf Hf O Hf O Hf Hf O O Hf O Hf O Hf O Hf O O Hf O O O Hf O Hf O O O O O O O O O O Hf O O O O O O O O O O O Hf Hf Hf O Hf O O Hf O O O O Hf O Hf O Hf O O O O B O Tc Tc O Tc O O O O O O O B O Tc O O O O O O O Tc Tc O O O O O O", "tags": "01010000100110100100010101110100001000111101111011010101101111101001001111221122122112121211222211111221222112212122211112221221111212111222212111111111111111111111111111111111", "positions_angstrom": [[2.121, 7.28, 5.04], [6.296, 9.324, 9.652], [10.264, 1.556, 7.774], [4.809, 2.59, 13.703], [2.691, 8.242, 7.529], [8.355, 8.876, 6.594], [4.831, 10.38, 5.923], [0.05, 10.174, 5.814], [6.519, 0.437, 9.404], [6.27, 8.581, 8.162], [0.687, 0.964, 6.551], [2.341, 9.006, 11.338], [1.562, 2.414, 9.559], [10.127, 7.461, 5.411], [1.351, 7.731, 11.181], [0.096, 8.623, 7.826], [5.405, 4.219, 6.189], [5.384, 4.7, 9.78], [1.073, 3.748, 7.379], [0.381, 2.865, 8.534], [3.674, 9.359, 5.345], [9.281, 3.131, 10.82], [3.021, 3.514, 5.516], [8.053, 6.742, 12.272], [0.8, 4.905, 5.056], [5.108, 4.176, 13.733], [6.533, 4.662, 13.167], [5.37, 1.193, 13.006], [0.868, 6.426, 5.623], [5.837, 3.141, 9.576], [1.425, 3.586, 5.804], [3.498, 0.993, 8.146], [4.831, 1.484, 5.449], [4.603, 10.494, 7.516], [6.073, 1.742, 11.688], [6.742, 6.724, 6.432], [9.913, 8.779, 6.364], [4.023, 2.496, 7.748], [3.492, 0.554, 9.696], [2.078, 3.738, 11.793], [8.179, 2.094, 10.326], [6.551, 5.401, 10.65], [6.857, 8.356, 6.676], [3.966, 4.95, 10.533], [2.023, 6.421, 11.93], [9.859, 3.746, 9.421], [7.609, 8.72, 10.526], [1.055, 6.288, 7.242], [2.952, 5.085, 11.8], [7.456, 5.288, 11.968], [1.317, 7.613, 8.132], [8.604, 8.187, 11.749], [0.813, 2.128, 5.401], [10.247, 8.043, 11.487], [2.126, 0.716, 7.293], [4.304, 0.076, 12.548], [2.276, 1.024, 11.684], [6.137, 9.443, 5.68], [8.696, 4.281, 11.769], [1.403, 7.234, 9.654], [3.401, 10.265, 11.173], [10.441, 2.314, 11.598], [3.9, 5.051, 13.139], [5.452, 5.758, 6.803], [6.611, 1.84, 10.188], [3.242, 7.932, 6.011], [4.287, 6.706, 6.196], [4.882, 9.229, 10.486], [4.372, 2.923, 6.205], [5.309, 5.519, 8.409], [1.526, 2.338, 11.193], [8.406, 9.15, 13.036], [9.72, 9.461, 20.162], [7.95, 6.565, 19.067], [2.624, 3.024, 23.654], [4.374, 4.438, 24.14], [4.333, 5.442, 20.243], [9.481, 2.896, 21.468], [4.374, 9.685, 24.154], [6.128, 5.55, 23.86], [6.122, 7.897, 21.517], [9.623, 3.02, 23.658], [0.874, 4.435, 24.14], [2.666, 8.075, 21.561], [8.978, 6.554, 17.15], [2.624, 0.298, 23.858], [9.635, 7.996, 21.523], [4.373, 8.311, 25.626], [0.818, 0.214, 20.435], [7.87, 3.062, 25.613], [7.979, 10.096, 14.671], [7.676, 2.764, 19.855], [9.625, 1.769, 25.242], [2.623, 8.272, 23.67], [4.371, 3.066, 25.611], [0.875, 9.684, 24.154], [3.5, 1.284, 21.2], [7.338, 0.162, 18.465], [8.022, 1.585, 21.988], [0.998, 5.588, 20.343], [0.911, 6.939, 21.847], [7.876, 4.436, 24.144], [0.874, 5.87, 25.671], [4.249, 5.344, 18.052], [4.375, 0.627, 25.671], [6.121, 3.026, 23.656], [6.122, 8.273, 23.671], [0.806, 4.276, 21.986], [7.887, 4.173, 22.023], [0.875, 0.626, 25.672], [0.877, 3.064, 25.611], [9.692, 1.386, 19.986], [2.624, 7.017, 25.25], [4.406, 4.017, 21.961], [7.88, 5.87, 25.674], [9.624, 0.293, 23.863], [6.126, 0.298, 23.86], [2.653, 9.598, 20.036], [9.346, 2.289, 17.51], [6.048, 2.008, 16.641], [0.976, 9.446, 22.038], [9.626, 5.548, 23.856], [9.622, 8.269, 23.669], [4.374, 5.871, 25.67], [6.35, 2.865, 21.569], [7.873, 9.683, 24.156], [6.125, 1.774, 25.241], [9.886, 6.659, 19.809], [2.491, 2.967, 21.6], [4.866, 7.305, 16.21], [5.685, 3.84, 19.798], [2.625, 1.774, 25.24], [4.344, 9.417, 22.019], [2.623, 5.55, 23.855], [0.169, 6.475, 14.923], [0.861, 1.728, 21.759], [7.988, 0.309, 20.321], [7.875, 0.624, 25.676], [9.626, 7.016, 25.25], [0.874, 8.311, 25.626], [6.126, 7.019, 25.251], [4.363, 6.828, 21.833], [7.87, 8.31, 25.627], [7.922, 6.964, 21.262], [4.132, 0.231, 15.753], [7.343, 9.513, 17.731], [1.041, 7.65, 17.266], [4.371, -0.012, 20.246], [4.218, 5.777, 16.371], [5.446, 9.14, 19.906], [-0.28, 7.395, 16.242], [1.516, 1.651, 19.034], [0.959, 1.165, 16.659], [7.501, 4.722, 18.468], [7.537, 8.36, 18.463], [1.436, -0.171, 14.28], [1.018, 3.867, 17.278], [9.658, 8.943, 15.657], [6.976, 3.775, 19.24], [7.728, 9.381, 21.888], [0.28, 2.728, 18.246], [6.435, 0.575, 14.033], [9.37, 1.075, 14.696], [3.445, 2.763, 16.617], [7.18, 9.507, 16.395], [5.97, 6.584, 19.879], [1.246, 2.549, 14.297], [10.321, 3.871, 19.647], [0.642, 1.133, 14.951], [4.483, 1.458, 16.863], [2.593, 4.202, 20.056], [2.645, 6.74, 19.98], [5.17, 4.619, 15.356], [5.91, 0.963, 20.771], [4.271, 0.772, 18.58], [2.647, 5.826, 15.841]]}, "run_times": ["melt and quench of 2 cells with the learned potential PET-MAD, 64 runs (176 atoms): 3,810 to 7,221 s each on 4 vCPUs (AMD EPYC).", "r²SCAN relaxation, 127 runs (176 atoms): 197 to 989 s each on 16 vCPUs (AMD EPYC, Intel Xeon).", "HSE06 single point, 3 runs (176 atoms): 1,290 to 1,454 s each on 16 vCPUs (AMD EPYC, Intel Xeon)."]}